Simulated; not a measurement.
{"formula": "Sr4Sn2Se9", "space_group": "Pbam", "property": "Mössbauer parameters", "of": {"nucleus": "119Sn"}, "method": {"name": "r²SCAN+rVV10", "program": "dft", "known_error": "In our tests its isomer shifts missed 27 measured ones by 0.12 mm/s on average, and its splittings were typically a quarter off, and too large for tin(II)."}, "notes": ["The parameters are for atoms at rest. Velocities are for the γ ray of 23.87 keV. The splitting has the sign of eQVzz, for the excited level's tabulated quadrupole moment Q of −132 mb (Stone, IAEA, INDC(NDS)-0833, 2021). A site's number counts its element's sites in the structure's order.", "The isomer shift is against CaSnO₃ or SnO₂, from the density at the nucleus by a straight line that is fitted to the measured shifts of 27 sites. How well it ranks similar crystals hasn't been tested.", "Spin–orbit coupling is left out, which can move the gradients at and beside Sn. In our tests it moved some heavy elements' by next to nothing, and Bi's in Bi₂Se₃ by over half."], "caution": "The crystal's structure or ground state is in some doubt; see the notes after the results.", "values": {"sites": {"Sn1": {"isomer_shift_mm_per_s": 1.59, "quadrupole_splitting_mm_per_s": -0.79, "Vzz_1e21_V_per_m2": 9.28, "asymmetry": 0.4, "Vzz_axis": "at 75° to its shortest bond (to Se)"}, "Sn2": {"isomer_shift_mm_per_s": 1.65, "quadrupole_splitting_mm_per_s": 1.41, "Vzz_1e21_V_per_m2": -16.9, "asymmetry": 0.13, "Vzz_axis": "towards a neighbouring Se"}}, "mean_isomer_shift_mm_per_s": 1.62}, "structure": {"cell": {"a": 12.022, "b": 16.105, "c": 8.594}, "sites": [["Sr", "8i", 0.1133, 0.3273, 0.2477], ["Sr", "8i", 0.2451, 0.5729, 0.2514], ["Sn", "4g", 0.0873, 0.8234, 0], ["Sn", "4h", 0.049, 0.8941, 0.5], ["Se", "4e", 0, 0, 0.273], ["Se", "4g", 0.0399, 0.5692, 0], ["Se", "4g", 0.125, 0.1799, 0], ["Se", "4g", 0.2403, 0.9313, 0], ["Se", "4h", 0.0364, 0.5705, 0.5], ["Se", "4h", 0.1344, 0.1863, 0.5], ["Se", "4h", 0.2447, 0.4269, 0.5], ["Se", "8i", 0.1285, 0.7522, 0.2583]], "relaxed_in": "r²SCAN+rVV10", "starting_structure": "a measured one from the Crystallography Open Database"}, "ground_state": {"method": "r²SCAN+rVV10", "program": "dft", "energy_above_hull_meV_per_atom": 4, "magnetic_order": "none"}, "notes_on_the_results": {"notes": ["By Löwdin's projections, Sn1's valence shell holds 1.24 s and 2.04 p electrons, of which the p orbital along the axis of Vzz holds 0.65 electrons, and the two across it 0.70 each on average; Sn2's valence shell holds 1.27 s and 2.00 p electrons, of which the p orbital along the axis of Vzz holds 0.72 electrons, and the two across it 0.64 each on average. These counts move charge from anions to cations, so they compare only between sites with like neighbours, and to about 0.03 electron. In our tests an imbalance of under 0.2 electron followed the gradient poorly. In a few test crystals an s electron was worth about +3.6 mm/s of shift, and a p electron −0.4.", "The remaining notes are on the crystal's structure and ground state.", "At its size, the gap in r²SCAN+rVV10 is typically 20 to 40% too narrow, by our tests, and can be under half the real one."]}, "run_times": {"this_property": ["r²SCAN+rVV10 single point with electric field gradients (60 atoms, 45 k-points): 1.7 min on 16 vCPUs (Intel Xeon).", "r²SCAN+rVV10 single point (60 atoms, 45 k-points): 3.6 min on 16 vCPUs (Intel Xeon).", "Together these used 86 vCPU-minutes."]}}